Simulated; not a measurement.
{"formula": "Sr2Ni2Zn", "space_group": "C2/c", "property": "relaxed structure and formation energy", "method": {"name": "r²SCAN", "program": "dft", "known_error": "On alloys and other crystals with few anions or none in our tests, it missed measured formation enthalpies by 0.05 eV per atom and volumes by 1.5% on average. Its competing phases and elements may have used any of our builds. Put on one zero, their energies agreed within 0.13 meV per atom in nine of ten, but about one magnetic run in fifty ended in another state."}, "notes": ["A learned potential took the relaxation's first steps, and DFT finished it. No distortion of lower symmetry was looked for, except any that an order of spins or orbitals brings, so the crystal may be unstable against one.", "The hull is built from a list of measured and predicted phases of these elements, in the same method. Most of those were relaxed by a learned potential and then loosely by DFT, which in a few left the potential's cell as it was.", "In our tests the cohesive energies of 22 transition metals missed by 0.4 eV per atom on average, and a compound carries its elements' errors in proportion.", "The states at the Fermi level are averaged over about 0.1 eV.", "The formation energy is relative to fcc Sr (ferromagnetic in r²SCAN, unlike the real metal; the moments lower that metal by about 8 meV per Sr atom), ferromagnetic fcc Ni and hcp Zn."], "caution": "Some of these results are doubtful; see the notes after them.", "values": {"formation_energy_eV_per_atom": -0.053, "energy_above_hull_meV_per_atom": 83, "cohesive_energy_eV_per_atom": 2.93, "band_gap_eV": 0.0, "states_at_fermi_level_per_eV_per_atom": 0.49, "unenhanced_sommerfeld_coefficient_mJ_per_K2_per_mol_of_atoms": 1.15, "density_g_per_cm3": 5.29, "volume_Å3_per_atom": 22.47, "magnetic_order": "none", "dimensions_of_bonding": 3, "is_polar": false, "nearest_neighbours_Å": {"Ni–Zn": 2.43, "Sr–Ni": 3.07}, "neighbours": {"Sr": "6 Ni at 3.07 to 3.37 Å, 4 Zn at 3.33 to 3.66 Å and 5 Sr at 3.62 to 3.75 Å", "Ni": "2 Zn at 2.43 and 2.44 Å, 1 Ni at 2.44 Å and 6 Sr at 3.07 to 3.37 Å [1 more Ni at 3.28 Å]", "Zn": "4 Ni (2 at 2.43 and 2 at 2.44 Å) and 8 Sr at 3.33 to 3.66 Å"}, "lowest_mixture_of_other_formulas": [{"formula": "SrNi2Zn", "space_group": "R-3m", "share_of_atoms": 0.8, "formation_energy_eV_per_atom": -0.17, "structure_is_from": "OQMD"}, {"formula": "Sr", "share_of_atoms": 0.2}], "energy_above_that_mixture_meV_per_atom": 83}, "structure": {"cell": {"a": 9.851, "b": 5.787, "c": 8.064, "beta": 102.12}, "sites": [["Sr", "8f", 0.1546, 0.1169, 0.1532], ["Ni", "8f", 0.1068, 0.3914, 0.5045], ["Zn", "4e", 0, 0.6048, 0.25]], "relaxed_in": "r²SCAN", "before_relaxation": {"source": "a calculated one from the Alexandria database", "space_group": "C2/c", "cell": {"a": 9.756, "b": 5.875, "c": 7.971, "beta": 102.53}, "sites": [["Sr", "8f", 0.1487, 0.1369, 0.147], ["Ni", "8f", 0.1373, 0.3603, 0.5059], ["Zn", "4e", 0, 0.6022, 0.25]]}}, "notes_on_the_results": {"notes": ["Another structure of this formula, one from Alexandria in space group R-3m, lies 81 meV per atom below the crystal. That structure has a formation energy of −0.134 eV per atom and 27.2 Å³ per atom, and is listed with 5 atoms in its primitive cell. On its own mesh of k-points, that structure's gap is zero in r²SCAN.", "No lower state came from starting with parallel or opposed spins."]}, "run_times": {"relaxation_and_ground_state": ["The learned potential PET-OMat, first guess at the structure, which DFT may not use (10 atoms): 9 s on 4 vCPUs (AMD EPYC).", "r²SCAN single point, 2 runs (10 atoms): 11 s (144 k-points, light settings) and 12 s (48 k-points, spin-polarised) on 4 vCPUs (Intel Xeon).", "r²SCAN single point, 9 runs: from 9 s (10 atoms, 144 k-points, spin-polarised, light settings) to 22 s (20 atoms, 72 k-points, spin-polarised, light settings) on 16 vCPUs (Intel Xeon), summing to 2.2 min.", "r²SCAN relaxation (10 atoms, 192 k-points, 9 steps): 31 s on 16 vCPUs (Intel Xeon).", "r²SCAN single point with band energies (10 atoms, 196 k-points, bands at 297 k-points): 52 s on 16 vCPUs (Intel Xeon).", "Together these used 59 vCPU-minutes."]}}